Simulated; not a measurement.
{"formula": "C8H13NO3", "space_group": "P-1", "property": "orbital make-up of the electronic states", "method": {"name": "r²SCAN+rVV10, with Löwdin's projections of the states", "program": "our DFT code", "known_error": "In our tests on 61 crystals, our DFT code and VASP agreed within 0.05 eV on a centre and 1 point on a share nine times in ten, but another choice of orbitals often changes a share by 10 to 60% of itself, and typically moves a centre by 0.1 eV, or by 0.3 for an early metal's d and 0.7 for a metal's p."}, "notes": ["Our DFT code projects the states on free atoms' orbitals, made orthogonal by Löwdin's method, and our own script averages over energy, so counts and shares are approximate.", "A shell's centre is the mean energy of the middle 80% of its filled states, over all its element's atoms, and its marks are the means around their 10% and 90% points. Its count includes its share of the bonds, so a formally empty shell has one too.", "What a shell has below the lowest energy that is counted, as in the 2s bands of N, O and F, is left out, so its count can be short.", "Energies are from the valence-band top, and states are counted down to −12 eV. A shell may have gaps between its marks, so its centre is a mean and needn't be a level. Weight in a distant band can pull a mark far out, and the centre too.", "The shares of the highest filled and the lowest empty state are means over any states that are degenerate with them. Those within 0.3 eV can differ, since a flatter band nearby can outweigh that state.", "The rest of the states lies in shells that aren't named, such as most elements' outer s, or in no orbital, as between the atoms.", "The remaining notes are on the crystal's structure and ground state.", "In a crystal of molecules, the gap in r²SCAN+rVV10 was typically 35 to 45% narrower than by G₀W₀ in our tests."], "values": {"filled_shells": {"C 2p": {"electrons_per_atom": 2.8, "centre_eV": -4.55, "lower_mark_eV": -8.3, "upper_mark_eV": -1.7}, "H 1s": {"electrons_per_atom": 0.7, "centre_eV": -4.74, "lower_mark_eV": -9.4, "upper_mark_eV": -1.9}, "O 2p": {"electrons_per_atom": 4.5, "centre_eV": -4.38, "lower_mark_eV": -8.6, "upper_mark_eV": -1.1}, "N 2p": {"electrons_per_atom": 3.2, "centre_eV": -3.25, "lower_mark_eV": -8.0, "upper_mark_eV": -0.3}}, "shares_within_0.3_eV_of_the_valence_band_top_percent": {"O 2p": 43, "C 2p": 28, "N 2p": 19, "H 1s": 6, "the rest": 3}, "shares_within_0.3_eV_of_the_conduction_band_bottom_percent": {"C 2p": 51, "O 2p": 27, "H 1s": 10, "N 2p": 4, "the rest": 8}, "shares_of_the_highest_filled_state_percent": {"O 2p": 43, "C 2p": 30, "N 2p": 18, "H 1s": 6, "the rest": 4}, "shares_of_the_lowest_empty_state_percent": {"C 2p": 50, "O 2p": 27, "H 1s": 11, "N 2p": 5, "the rest": 8}}, "structure": {"cell": {"a": 4.968, "b": 8.446, "c": 10.596, "alpha": 111.2, "beta": 101.44, "gamma": 93.61}, "sites": [["C", "2i", 0.0677, 0.4416, 0.3197], ["C", "2i", 0.1452, 0.3915, 0.181], ["C", "2i", 0.2954, 0.1811, 0.686], ["C", "2i", 0.3116, -0.0106, 0.6242], ["C", "2i", 0.315, 0.243, 0.8432], ["C", "2i", 0.4039, 0.9951, 0.1453], ["C", "2i", 0.4218, 0.0508, 0.302], ["C", "2i", 0.4356, 0.8095, 0.0855], ["H", "2i", 0.1018, 0.2101, 0.6349], ["H", "2i", 0.1548, 0.503, 0.1513], ["H", "2i", 0.1342, 0.9164, 0.6356], ["H", "2i", 0.1312, 0.1818, 0.8599], ["H", "2i", 0.2045, 0.5845, 0.513], ["H", "2i", 0.2118, 0.0205, 0.091], ["H", "2i", 0.2431, 0.9829, 0.3169], ["H", "2i", 0.3, 0.9468, 0.5127], ["H", "2i", 0.3538, 0.3554, 0.1933], ["H", "2i", 0.3205, 0.3817, 0.8908], ["H", "2i", 0.4082, 0.1879, 0.3471], ["H", "2i", 0.4645, 0.2525, 0.6671], ["H", "2i", 0.4217, 0.9298, 0.867], ["O", "2i", 0.0349, 0.7497, 0.9238], ["O", "2i", 0.1428, 0.6248, 0.6643], ["O", "2i", 0.2538, 0.5611, 0.4205], ["N", "2i", 0.2687, 0.689, 0.9832]], "relaxed_in": "r²SCAN+rVV10", "starting_structure": "a measured one from the Crystallography Open Database"}, "ground_state": {"method": "r²SCAN+rVV10", "program": "our DFT code", "energy_above_hull_meV_per_atom": 205, "magnetic_order": "none"}, "notes_on_the_results": {"notes": ["The remaining notes are on the crystal's structure and ground state.", "Its volume ends 6% smaller than in the measured structure from which it began. The calculation leaves out thermal and zero-point expansion."]}, "run_times": {"this_property": ["Our DFT code, r²SCAN+rVV10 single point with density of states (50 atoms, 60 k-points, 504-point k-mesh for the density of states): 67 s on 16 vCPUs (AMD EPYC)."]}}